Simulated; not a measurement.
{"formula": "TiPd", "space_group": "Pmma", "property": "surface energy and work function", "of": {"face": "(1 0 0)", "termination": "TiPd, with TiPd at 2.25 Å beneath it as cut"}, "method": {"name": "r²SCAN on a slab", "program": "dft", "known_error": "In our r²SCAN tests on four faces of Fe and Ni, work functions were 0.25 to 1.0 eV too low, and Fe's mean surface energy matched measurement; other magnets' are untested."}, "notes": ["The slab was started in the crystal's magnetic order, and no other was tried at the face.", "The surface stress is rough: in our test on one face of a metal, it went from 0.8 to 1.9 N/m with the mesh and the thickness.", "The moments are sizes, for each element's outermost atoms, however deep those lie. Each is within a sphere whose radius is about 0.4 of its atom's shortest bond, so a change in that bond at the face changes the value by that alone.", "The cut breaks 29.0 Ti–Pd (2.73 Å), 7.3 Pd–Pd (2.87 Å) and 7.3 Ti–Ti (2.93 Å) bonds per nm², for the two new faces together.", "The slab is bare and stoichiometric. A learned potential (PET-OMat) chose its cut and starting positions, from which r²SCAN relaxed it. A reconstruction may have been missed, and no other thickness was tried.", "The remaining notes are on the crystal's structure and ground state.", "A real form can lie above another if it is made at high pressure or temperature. DFT can also misrank two forms, as r²SCAN puts rutile above anatase, and hcp Co above bcc."], "caution": "The crystal's structure or ground state is in some doubt; see the notes after the results.", "values": {"surface_energy_J_per_m2": 1.76, "work_function_eV": 4.15, "tensile_surface_stress_averaged_over_directions_N_per_m": 1.3, "outer_atoms_move_out_from_slab_middle_A": {"Pd": 0.01, "Ti": -0.13}, "moment_within_spheres_of_topmost_atoms_μB": {"Ti": 1.01}, "their_moment_within_spheres_in_the_crystal_μB": {"Ti": 0.7}}, "structure": {"cell": {"a": 4.505, "b": 2.838, "c": 4.86}, "sites": [["Ti", "2e", 0.25, 0, 0.193], ["Pd", "2f", 0.25, 0.5, 0.6823]], "relaxed_in": "r²SCAN", "starting_structure": "a calculated one from the Materials Project", "slab": {"atoms": 24, "thickness_A": 13.5, "surface_cell": {"a": 2.84, "b": 9.72, "gamma": 90.0}}}, "ground_state": {"method": "r²SCAN", "program": "dft", "energy_above_hull_meV_per_atom": 6, "magnetic_order": "antiferromagnetic", "kind_of_order_is_decided_in_this_method": false}, "notes_on_the_results": {"notes": ["The remaining notes are on the crystal's structure and ground state.", "The crystal's relaxation began in space group Pm-3m with 2 atoms in the primitive cell, and didn't keep that symmetry.", "The crystal lies 6 meV per atom above another structure of this formula, one built by analogy in space group P31m.", "The magnetic order is undecided, since the lowest states are too close to rank with confidence. DFT often gives a metal weak moments that the real one lacks, so this one's may not be real.", "Against the structure on which the magnetic orders were first compared, the lowest one's relaxation strains the crystal by up to 10.9% and shifts atoms by up to 0.30 Å."]}, "run_times": {"this_property": ["The learned potential PET-OMat, first guess at the structure, which DFT may not use (8 atoms): 9 s on 4 vCPUs (AMD EPYC).", "The learned potential PET-OMat, screening and relaxations of candidate slabs, 3 runs (at most 96 atoms): from 31 s (1 face) to 1.8 min (12 faces) on 16 vCPUs (AMD EPYC), summing to 3.1 min.", "r²SCAN relaxation in a fixed cell, 5 runs (spin-polarised, cell with vacuum): from 32 s (16 atoms, 104 k-points, 4 steps) to 2.3 min (32 atoms, 39 k-points, 4 steps) on 16 vCPUs (AMD EPYC), summing to 5.8 min.", "r²SCAN single point, 8 runs (spin-polarised): from 19 s (8 atoms, 2,000 k-points) to 2.2 min (32 atoms, 100 k-points, cell with vacuum) on 16 vCPUs, summing to 8.2 min.", "Together these used 4.6 vCPU-hours.", "These runs were for 5 cuts of its faces together."]}}